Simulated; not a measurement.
{"formula": "LiCrP2S6", "space_group": "C2/c", "property": "relaxed structure and formation energy", "method": {"name": "r²SCAN+rVV10", "program": "dft", "known_error": "On layered crystals in our tests, it missed measured formation enthalpies by 0.08 eV per atom and volumes by 1.9% on average. Its competing phases and elements may have used any of our builds. Put on one zero, their energies agreed within 0.13 meV per atom in nine of ten, but about one magnetic run in fifty ended in another state."}, "notes": ["A learned potential took the relaxation's first steps, and DFT finished it. No distortion of lower symmetry was looked for, except any that an order of spins or orbitals brings, so the crystal may be unstable against one.", "The hull is built from a list of measured and predicted phases of these elements, in the same method. Most of those were relaxed by a learned potential and then loosely by DFT, which in a few left the potential's cell as it was.", "In our tests the cohesive energies of 22 transition metals missed by 0.4 eV per atom on average, and a compound carries its elements' errors in proportion.", "A label such as S1 counts that element's sites, in the structure's order.", "Our list of phases has no other structure of this formula, so none was compared.", "Its gap is called direct or indirect in the zone of the magnetic cell, which is twice as large as the crystal's primitive cell and folds its bands.", "Without a U, the gap in r²SCAN+rVV10 of a compound with moments on an open d shell can be several times too narrow.", "r²SCAN+rVV10 can choose the wrong magnetic order, or give one to a crystal that really has none."], "values": {"formation_energy_eV_per_atom": -0.729, "energy_above_hull_meV_per_atom": 0, "cohesive_energy_eV_per_atom": 3.82, "band_gap_eV": 2.26, "gap_is_direct": false, "least_direct_gap_eV": 2.27, "density_g_per_cm3": 2.55, "volume_Å3_per_atom": 20.41, "magnetic_order": "antiferromagnetic", "kind_of_order_is_decided_in_this_method": true, "net_moment_μB_per_formula_unit": 0.0, "dimensions_of_bonding": 2, "is_polar": false, "nearest_neighbours_Å": {"P–S": 2.02, "Cr–S": 2.43, "Li–S": 2.61}, "neighbours": {"Li": "6 S (2 at 2.61, 2 at 2.65 and 2 at 2.68 Å) [LiS₆ octahedron, angles 81 to 104°]", "Cr": "6 S (2 at 2.43 and 4 at 2.45 Å) [CrS₆ octahedron, angles 83 to 97°]", "P": "3 S (1 at 2.02 and 2 at 2.03 Å) and 1 P at 2.20 Å", "S1": "1 P at 2.03 Å, 1 Cr at 2.43 Å and 1 Li at 2.68 Å", "S2": "1 P at 2.03 Å, 1 Cr at 2.45 Å and 1 Li at 2.65 Å", "S3": "1 P at 2.02 Å, 1 Cr at 2.45 Å and 1 Li at 2.61 Å"}, "shortest_distances_of_other_pairs_Å": {"Li–Cr": 3.68}, "lowest_mixture_of_other_formulas": [{"formula": "CrPS4", "space_group": "C2/m", "share_of_atoms": 0.6, "formation_energy_eV_per_atom": -0.625}, {"formula": "Li4P2S6", "space_group": "P-3m1", "share_of_atoms": 0.3, "formation_energy_eV_per_atom": -1.036}, {"formula": "PS", "space_group": "P2_1/c", "share_of_atoms": 0.1, "formation_energy_eV_per_atom": -0.182, "structure_is_by_analogy": true}], "energy_above_that_mixture_meV_per_atom": -26}, "structure": {"cell": {"a": 6.778, "b": 10.339, "c": 11.69, "beta": 94.69}, "sites": [["Li", "4e", 0, 0.1508, 0.25], ["Cr", "4e", 0, 0.5126, 0.25], ["P", "8f", 0.1492, 0.1638, 0.7188], ["S", "8f", 0.149, 0.3309, 0.6274], ["S", "8f", 0.1559, 0.3453, 0.1396], ["S", "8f", 0.1947, 0.0043, 0.6241]], "relaxed_in": "r²SCAN+rVV10", "before_relaxation": {"source": "a guess, made by putting other elements into another crystal's structure, and relaxing or resizing it with learned potentials", "space_group": "C2/c", "cell": {"a": 6.842, "b": 10.422, "c": 12.971, "beta": 94.04}, "sites": [["Li", "4e", 0, 0.1514, 0.25], ["Cr", "4e", 0, 0.5134, 0.25], ["P", "8f", 0.1495, 0.1631, 0.7225], ["S", "8f", 0.1521, 0.3289, 0.6411], ["S", "8f", 0.1586, 0.347, 0.1516], ["S", "8f", 0.1984, 0.0062, 0.6367]]}}, "notes_on_the_results": {"notes": ["Through its 6 S, Li shares edges with 3 Cr and 2 P, and corners with 2 P. Through its 6 S, Cr shares edges with 3 Li and 2 P, and corners with 2 P. Through its 3 S, P shares edges with 1 Li and 1 Cr, and corners with 1 Li and 1 Cr.", "The strongest bonds, judged by their lengths, form layers, and the shortest contact between those is S–S at 3.60 Å.", "The formation energy is relative to bcc Li, antiferromagnetic bcc Cr, black P (measured enthalpies usually start from red P or else from white P, which lies higher) and orthorhombic S₈.", "The PS in the mixture lies 24 meV per atom below a measured form, which is in space group C2/c (COD 2106562)."]}, "run_times": {"relaxation_and_ground_state": ["The learned potential PET-OMat, first guess at the structure, which DFT may not use (20 atoms): 9 s on 4 vCPUs (AMD EPYC).", "r²SCAN+rVV10 single point, 17 runs (spin-polarised): from 5 s (40 atoms, 9 k-points, light settings) to 26 s (40 atoms, 54 k-points, light settings) on 16 vCPUs (AMD EPYC), summing to 3.2 min.", "r²SCAN+rVV10 single point, 4 runs (20 atoms, light settings): from 9 s (18 k-points) to 18 s (18 k-points, spin-polarised) on 4 vCPUs (AMD EPYC), summing to 54 s.", "r²SCAN+rVV10 relaxation, 5 runs (spin-polarised): from 7 s (20 atoms, 24 k-points, 2 steps) to 56 s (40 atoms, 64 k-points, 2 steps) on 16 vCPUs (AMD EPYC), summing to 2.0 min.", "r²SCAN+rVV10 single point with band energies, 3 runs (40 atoms, 64 k-points, spin-polarised): from 71 s (bands at 30 k-points) to 2.0 min (bands at 86 k-points) on 16 vCPUs (AMD EPYC), summing to 4.4 min.", "Together these used 2.7 vCPU-hours."]}}